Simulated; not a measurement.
{"formula": "CaGeS2", "space_group": "Pmn2_1", "property": "orbital make-up of the electronic states", "method": {"name": "r²SCAN, with Löwdin's projections of the states", "program": "our DFT code", "known_error": "In our tests on 61 crystals, our DFT code and VASP agreed within 0.05 eV on a centre and 1 point on a share nine times in ten, but another choice of orbitals often changes a share by 10 to 60% of itself, and typically moves a centre by 0.1 eV, or by 0.3 for an early metal's d and 0.7 for a metal's p."}, "notes": ["Our DFT code projects the states on free atoms' orbitals, made orthogonal by Löwdin's method, and our own script averages over energy, so counts and shares are approximate.", "A shell's centre is the mean energy of the middle 80% of its filled states, over all its element's atoms, and its marks are the means around their 10% and 90% points. Its count includes its share of the bonds, so a formally empty shell has one too.", "Energies are from the valence-band top, and states are counted down to −17 eV. A shell may have gaps between its marks, so its centre is a mean and needn't be a level. Weight in a distant band can pull a mark far out, and the centre too.", "The shares of the highest filled and the lowest empty state are means over any states that are degenerate with them. Those within 0.3 eV can differ, since a flatter band nearby can outweigh that state.", "The rest of the states lies in shells that aren't named, such as most elements' outer s, or in no orbital, as between the atoms. Most metals' empty p shells aren't projected on, so their neighbours' counts and shares take in part of that weight.", "The empty d shell of Ca is projected on for the shares, and not for the counts.", "The d shell of Ca is wide enough to take in part of the neighbours' states, so its weight in the filled states can be too high.", "The remaining notes are on the crystal's structure and ground state.", "The gap in r²SCAN is typically 20 to 30% too narrow, by our tests."], "values": {"filled_shells": {"Ge 4s": {"electrons_per_atom": 1.9, "centre_eV": -6.67, "lower_mark_eV": -10.9, "upper_mark_eV": -0.9}, "Ge 4p": {"electrons_per_atom": 1.8, "centre_eV": null, "lower_mark_eV": null, "upper_mark_eV": -1.5}, "S 3p": {"electrons_per_atom": 4.9, "centre_eV": -2.92, "lower_mark_eV": -5.3, "upper_mark_eV": -1.4}}, "shares_within_0.3_eV_of_the_valence_band_top_percent": {"S 3p": 55, "Ge 4s": 30, "Ge 4p": 7, "Ca 3d": 4, "the rest": 4}, "shares_within_0.3_eV_of_the_conduction_band_bottom_percent": {"Ge 4p": 73, "S 3p": 7, "Ge 4s": 1, "Ca 3d": 1, "the rest": 18}, "shares_of_the_highest_filled_state_percent": {"S 3p": 55, "Ge 4s": 33, "Ca 3d": 4, "Ge 4p": 3, "the rest": 5}, "shares_of_the_lowest_empty_state_percent": {"Ge 4p": 75, "S 3p": 5, "Ca 3d": 1, "the rest": 18}}, "structure": {"cell": {"a": 3.887, "b": 11.238, "c": 4.052}, "sites": [["Ca", "2a", 0, 0.1291, 0], ["Ge", "2a", 0, 0.6233, 0.017], ["S", "2a", 0, 0.3813, 0.91], ["S", "2a", 0, 0.873, 0.0028]], "relaxed_in": "r²SCAN", "starting_structure": "a calculated one from the Open Quantum Materials Database"}, "ground_state": {"method": "r²SCAN", "program": "our DFT code", "energy_above_hull_meV_per_atom": 121, "magnetic_order": "none"}, "notes_on_the_results": {"notes": ["Part of Ge 4p lies far down, among the s bands, which pull its lower mark down to −12.9 eV, and can pull its centre too, which comes out at −4.61 eV, so neither is given as a value."]}, "run_times": {"this_property": ["Our DFT code, r²SCAN single point with density of states, 2 runs (8 atoms, 126 k-points, 980-point k-mesh for the density of states): 15 to 17 s each on 16 vCPUs (AMD EPYC).", "Of these, the runs added for the analysis of the shells (methods run: r²SCAN) used 4.5 vCPU-minutes.", "Of these, the runs added for the analysis of the band edges (methods run: r²SCAN) used 4.0 vCPU-minutes.", "A calculation may also rest on runs that weren't added for it."]}}